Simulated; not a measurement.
{"formula": "RbFe2Cl8", "space_group": "C2/m", "property": "Bader charges", "method": {"name": "r²SCAN+U+rVV10 (U = 2.5 eV on Fe), with Bader's analysis of the density", "program": "our DFT code", "known_error": "In our tests on over 100 crystals, our DFT code's and VASP's mean charges of an element differed by 0.01 e in the median, and by about 0.3 e at most, in perchlorates, where our DFT code's match a calculation with all the electrons."}, "notes": ["Sites are numbered by element in the order of the structure's list, and are given only where an element's atoms differ by 0.05 e or more.", "A Bader charge is not an oxidation state: in a salt it's usually smaller, and in an alloy it also counts how the atoms share the space.", "Our own script averages the atoms' charges, and gives any maximum of the density on a bond between two like atoms of a non-metal or metalloid to those atoms.", "Electrons between the atoms, as in an electride, count as an atom's unless the density has a maximum there.", "The remaining notes are on the crystal's structure and ground state.", "r²SCAN+U+rVV10 can choose the wrong magnetic order, or give one to a crystal that really has none."], "caution": "The crystal's structure or ground state is in some doubt; see the notes after the results.", "structure": {"cell": {"a": 13.062, "b": 6.225, "c": 8.411, "beta": 111.8}, "sites": [["Rb", "2a", 0, 0, 0], ["Fe", "4i", 0.2018, 0, 0.674], ["Cl", "4i", 0.1773, 0, 0.4031], ["Cl", "4i", 0.3767, 0, 0.8391], ["Cl", "8j", 0.1132, 0.2624, 0.7436]], "relaxed_in": "r²SCAN+U+rVV10 (U = 2.5 eV on Fe)", "starting_structure": "a calculated one from the Alexandria database"}, "values": {"mean_charges_e": {"Rb": 0.89, "Fe": 1.61, "Cl": -0.51}, "charges_of_unlike_sites_e": {"Cl1": -0.58, "Cl2": -0.58, "Cl3": -0.45}, "mean_basin_volumes_Å3": {"Rb": 27.7, "Fe": 10.7, "Cl": 32.3}}, "ground_state": {"method": "r²SCAN+U+rVV10", "program": "our DFT code", "energy_above_hull_meV_per_atom": 98, "magnetic_order": "antiferromagnetic"}, "notes_on_the_results": {"notes": ["The basins leave out 3% of the cell, where the density is under 0.001 electrons per bohr³.", "The remaining notes are on the crystal's structure and ground state.", "The ground state's Fermi level lies about 0.6 eV below a gap of about 1.9 eV, with 1 hole between them for every 11 atoms.", "The crystal comes out as a metal with its U, which suits insulators: a U favours moments, and an order of charges or orbitals that would open a gap can be missed."]}, "run_times": {"this_property": ["Our DFT code, r²SCAN+U+rVV10 single point with Bader charges (11 atoms, 288 k-points, spin-polarised): 61 s on 16 vCPUs (AMD EPYC)."]}}